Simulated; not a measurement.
{"formula": "Cu2HgGeTe4", "space_group": "I-42m", "property": "surface energy and work function", "of": {"face": "(0 0 1)", "termination": "half a plane of Cu, with 2 Te at 1.33 Å beneath it as cut"}, "method": {"name": "r²SCAN+rVV10 on a slab", "program": "dft", "known_error": "In our r²SCAN tests, work functions were 0.2 eV too low on average and up to 0.7 (37 faces of 16 crystals), and five elements' mean surface energies within 21% of measurement; compounds' are untested."}, "notes": ["The surface stress is rough: in our test on one face of a metal, it went from 0.8 to 1.9 N/m with the mesh and the thickness.", "The cut leaves half of one plane on each side, and a face that ends in a whole plane can have very different values.", "The cut breaks 10.6 Cu–Te (2.55 Å) bonds per nm², for the two new faces together.", "The slab is bare and stoichiometric. A learned potential (PET-OMat) chose its cut and starting positions, from which r²SCAN+rVV10 relaxed it. A reconstruction may have been missed, and no other thickness was tried.", "The values leave out spin–orbit coupling.", "The remaining notes are on the crystal's structure and ground state.", "r²SCAN+rVV10 puts Cu's and Ag's filled d levels too high, so such a compound's gap is typically 0.6 to 1.1 eV too narrow, and can close."], "caution": "Some of these results are doubtful; see the notes after them.", "structure": {"cell": {"a": 6.153, "c": 11.908}, "sites": [["Cu", "4d", 0, 0.5, 0.25], ["Hg", "2a", 0, 0, 0], ["Ge", "2b", 0, 0, 0.5], ["Te", "8i", 0.2357, 0.2357, 0.3617]], "relaxed_in": "r²SCAN+rVV10", "starting_structure": "a calculated one, made by putting other elements into a structure from the Materials Project or the Crystallography Open Database and relaxing it with the learned potential PET-OMat", "slab": {"atoms": 24, "thickness_A": 17.9, "surface_cell": {"a": 6.15, "b": 6.15, "gamma": 90.0}}}, "values": {"surface_energy_J_per_m2": 0.46, "work_function_eV": null, "tensile_surface_stress_averaged_over_directions_N_per_m": 0.2, "outer_atoms_move_out_from_slab_middle_A": {"Cu": -1.23}}, "ground_state": {"method": "r²SCAN+rVV10", "program": "dft", "energy_above_hull_meV_per_atom": 1, "magnetic_order": "none"}, "notes_on_the_results": {"notes": ["The crystal has next to no gap, but the slab has one of 0.35 eV, and its Fermi level is taken at the middle of that. So its levels are unreliable, and aren't given as values.", "Relaxing moves Cu atoms by up to 1.2 Å, so the values are of a face that has rearranged, and may no longer end as it was cut."]}, "run_times": {"this_property": ["The learned potential PET-OMat, first guess at the structure, which DFT may not use (8 atoms): 8 s on 4 vCPUs (AMD EPYC).", "The learned potential PET-OMat, screening and relaxations of candidate slabs, 3 runs (at most 112 atoms): from 49 s (1 face) to 4.3 min (13 faces) on 16 vCPUs (Intel Xeon), summing to 6.0 min.", "r²SCAN+rVV10 relaxation in a fixed cell (24 atoms, 25 k-points, cell with vacuum, 5 steps): 91 s on 16 vCPUs (AMD EPYC).", "r²SCAN+rVV10 relaxation in a fixed cell (24 atoms, 36 k-points, cell with vacuum, 6 steps): 3.3 min on 4 vCPUs (Intel Xeon Platinum 8488C).", "r²SCAN+rVV10 single point (24 atoms, 56 k-points, cell with vacuum): 71 s on 16 vCPUs (AMD EPYC).", "r²SCAN+rVV10 single point, 3 runs: from 2.8 min (24 atoms, 81 k-points, cell with vacuum) to 3.8 min (8 atoms, 1,064 k-points) on 4 vCPUs (Intel Xeon), summing to 9.5 min.", "r²SCAN+rVV10 single point with band energies (24 atoms, 81 k-points, bands at 16 k-points, cell with vacuum): 61 s on 16 vCPUs (AMD EPYC).", "r²SCAN+rVV10 relaxation in a fixed cell (48 atoms, 18 k-points, cell with vacuum, 6 steps): 2.2 min on 16 vCPUs (AMD EPYC).", "r²SCAN+rVV10 single point (48 atoms, 45 k-points, cell with vacuum): 1.9 min on 16 vCPUs (AMD EPYC).", "r²SCAN+rVV10 single point (16 atoms, 540 k-points): 3.2 min on 4 vCPUs (AMD EPYC 9R45).", "r²SCAN+rVV10 single point with band energies (48 atoms, 45 k-points, bands at 14 k-points, cell with vacuum): 3.0 min on 16 vCPUs (AMD EPYC).", "Together these used 5.6 vCPU-hours.", "These runs were for 3 cuts of its faces together."]}}